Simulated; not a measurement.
{"what": "Modifying a surface, as before an etch: OH replaced by Br, on a rearranged form of amorphous InGaZnO₄ with OH", "coverage": "8 exchanges in the cell, which is 6.9 per nm²", "series": "The coverage changes, through 1, 2, 4, 6 and 8 in the cell.", "method": "Plane-wave PAW DFT in our DFT code, with a smooth cutoff centred on 570 eV, a Γ-centred 2×2 mesh, a dipole correction, and Gaussian smearing of 0.02 eV, extrapolated to zero. Slabs and gases were relaxed in r²SCAN+rVV10. RPBE, rev-vdW-DF2 and HSE06 are single points on the r²SCAN+rVV10 structures and lattice, and of those only rev-vdW-DF2 has dispersion. The cell keeps the untreated lattice, so a modified layer can be strained. Energies have no zero-point, thermal or spin–orbit terms, and none is a barrier. Each slab's energy had a search for lower electronic states, spin-polarised ones included (a lighter one in HSE06). Each gas is the lowest of a few shapes, in each functional's own lowest spin, which needn't be the measured ground state.", "starting_surface": "Ga₁₂In₁₂Zn₁₂H₁₄O₅₅, over 116.4 Å². The slab was cut from a glass that the learned potential PET-MAD-S 1.6 quenched from the melt, and that r²SCAN+rVV10 relaxed to zero stress. Its lower part is held, and carries three split water molecules. That potential placed the water, and annealed the slab, and r²SCAN+rVV10 then chose among several forms. This is one patch of 1.2 nm² of one glass, whose sites differ from each other and from other patches'. All that, and any count in its name, describes the surface as it was first made. A further search with nothing added, on learned potentials and then in DFT, found a rearranged form, which is the start here. Its energy against the first, in eV a cell, is -0.44 in r²SCAN+rVV10, -0.20 in RPBE and -0.43 in rev-vdW-DF2. Back bonds broken: 3 Ga–O, 2 In–O and 1 Zn–O. New ones: 2 In–O, 1 Ga–O and 1 Zn–O. A real surface needn't have this form.", "search": "Basin hopping with short anneals, on the learned potentials PET-MAD-XS and PET-MAD-S (1.6), which have no spin, tried 8,922 structures, with the added atoms on the surface, in its bonds and beneath it. From the lowest, 200 more were tried on another learned potential. The lowest from a search that began on the surface as it was first made was a start and a candidate too. The lowest structures from other starting surfaces and with other added elements were also tried here, first on a learned potential. The surface's own atoms could move, but none was added or lost beyond the exchange, which fixes only the net composition. A structure didn't count if a molecule had come off (but for a hydride that hydrogen bonds hold), if two like added atoms had bonded, if one lay among the held atoms, or if it stood over 6 Å above the starting top. DFT calculated 20 of them and relaxed 13, with PET-MAD-S choosing the optimiser's steps. The lowest in this cell needn't be the real surface's form, nor one that it can reach.", "known_errors": "This surface's values haven't been checked against measurements. On elemental metals, r²SCAN+rVV10 overbound 14 measured adatoms by a mean 12% of their bonds (0.41 eV), and RPBE erred by 5%. Against nine measured enthalpies of reactions among main-group gases, the bare electronic energies were off by a mean 2% (0.16 eV) in r²SCAN+rVV10, 8% in RPBE, 5% in rev-vdW-DF2 and 2% in HSE06. Against four of tungsten's fluorides, which also lack spin–orbit coupling, r²SCAN+rVV10 overbound by a mean 7% (0.9 eV). Removal energies haven't been checked against measurements, and aren't etch rates. They can jump by several eV between coverages, with how well the hole heals. Of about 1,600 whose remaining atoms another calculation also reached, a fifth were over 10% lower with the rest in its lowest known form. RPBE's removal energies can be far below the others'. In one test each on Si, TiN and HfO₂, relaxing the slabs in RPBE at its own volume raised them by 1, 5 and 19% (up to 0.65 eV), which closed under a fifth of that difference. A second search, twice as hard and from another seed, ended over 0.05 eV a cell above or below the first in 3 of 78 plain overlayers, and in 33 of 76 rebuilt layers. Those 33 differed by a median 3% of the mean reaction energy (0.04 eV), and four by over 10%. On the same structures and one k-point, VASP differed from our DFT code by a mean 0.7% in both 173 reaction energies (0.01 eV) and 100 removal energies (0.03 eV). Lower structures can still have been missed. A rebuilt layer's shift of levels depends on the structure that its search ended in, which all the methods share. In 76 such layers a second search moved it by a mean 22% (0.24 eV) in r²SCAN+rVV10, and by up to 2 eV, with a change of sign. It moved 78 plain overlayers' shifts by a mean 4%, and seven of those by 0.05 to 0.5 eV.", "lowest_structure_in_r²SCAN+rVV10": "Back bonds broken in the cell, besides those of the atoms that were exchanged: 5. Added atoms that lie beneath a neighbour: 0. Atoms other than H, N, O, S and halogens that lie over 1.2 Å from the starting places that they best match: 1 Ga (up to 1.4 Å) and 1 Zn (up to 1.4 Å). New bonds among the surface's own atoms: 4 Ga–O, 3 In–O and 1 Zn–O. These changes count from the rearranged start. Of the back bonds of the surface as it was first made it breaks fewer (2), so some may only undo that rearrangement. New bonds to the starting surface's terminal groups aren't counted, though those can take part.", "reaction_energies_eV (negative is downhill)": [{"reaction": "OH(surface) + HBr(g) → Br(surface) + H₂O(g)", "mean_from_the_starting_surface": {"r²SCAN+rVV10": -0.55, "RPBE": -0.4, "rev-vdW-DF2": -0.51, "HSE06": -0.49}, "methods_on_its_sign": "they agree", "mean_from_6_to_8_in_the_cell": {"r²SCAN+rVV10": -0.22, "RPBE": 0.01, "rev-vdW-DF2": -0.2, "HSE06": -0.08}}, {"reaction": "OH(surface) + 1/2 Br₂(g) → Br(surface) + 1/2 O₂(g) + 1/2 H₂(g)", "mean_from_the_starting_surface": {"r²SCAN+rVV10": 1.41, "RPBE": 1.49, "rev-vdW-DF2": 1.47, "HSE06": 1.58}, "methods_on_its_sign": "they agree"}], "taking_off_an_atom": {"about": "The energy to take one atom of the surface into the gas, alone or with ligands from within 5 Å. PET-MAD-S ranked up to 12 unlike atoms that have enough within that reach, mostly with only their own and the nearest others, and DFT relaxed what the easiest of those left behind. That had no further search, so each value is an upper bound on its reaction's energy in this cell. A lone atom was taken from a modified site. Bonds and moves are net changes, since a like atom can drop into the hole. Only these products were tried.", "from_this_surface": [{"leaves_as": "InBr₃(g)", "its_unpaired_electrons_in_r²SCAN+rVV10": 0, "energy_eV": {"r²SCAN+rVV10": 4.15, "RPBE": 1.64, "rev-vdW-DF2": 3.58, "HSE06": 2.73}, "methods_on_the_sign": "they agree", "bonds_cut": {"In–O": 3, "In–Br": 1, "Zn–Br": 1, "Ga–Br": 2}, "net_bonds_gained_by_the_rest": {"Zn–O": 1}, "its_ligands": "It had 3 of its 3 ligands, but by the net change it left 1 of those behind, and took 1 from other atoms.", "atoms_tried": 1, "largest_move_of_the_rest_Å": 0.8}, {"leaves_as": "GaBr₃(g)", "its_unpaired_electrons_in_r²SCAN+rVV10": 0, "energy_eV": {"r²SCAN+rVV10": 3.86, "RPBE": 0.55, "rev-vdW-DF2": 2.96, "HSE06": 2.25}, "methods_on_the_sign": "they agree", "bonds_cut": {"Ga–O": 3, "Zn–Br": 1, "Ga–Br": 2}, "net_bonds_gained_by_the_rest": {"Zn–O": 2, "Ga–O": -2, "Ga–Br": 1, "In–O": -2, "Zn–Br": -3, "In–Br": -1}, "its_ligands": "It had 1 of its 3 ligands, and took 2 from other atoms.", "atoms_tried": 4, "largest_move_of_the_rest_Å": 2.13}, {"leaves_as": "ZnBr₂(g)", "its_unpaired_electrons_in_r²SCAN+rVV10": 0, "energy_eV": {"r²SCAN+rVV10": 2.74, "RPBE": 0.42, "rev-vdW-DF2": 2.15, "HSE06": 1.54}, "methods_on_the_sign": "they agree", "bonds_cut": {"Zn–O": 2, "Ga–Br": 1, "In–Br": 1}, "its_ligands": "It had 2 of its 2 ligands already.", "atoms_tried": 4, "largest_move_of_the_rest_Å": 0.96}]}, "the_modified_layer": {"about": "All in r²SCAN+rVV10, as means over each group. For the surface's own atoms, two numbers are the values before and after the modification. Bonds are judged by distance. A back bond joins two of the starting surface's atoms, other than H and terminal groups, and counts as broken once it's 25% longer or another atom has gone into it. ICOHP (more negative for a stronger covalent bond, and not a bond energy) and the bond order ICOBI come from our DFT code's own, still provisional projection, and compare only between bonds of the same elements. Bader's charges are left out where their basins are in doubt. Löwdin's depend on the projection, and show only trends.", "added_atoms": [{"atoms": "2 Br, bonded to 1 Ga and 1 Zn", "height_over_those_Å": 1.73, "Bader_charge_e": -0.51, "Löwdin_charge_e": -0.26, "Br–Zn": {"length_Å": 2.473, "range_Å": [2.43, 2.51], "ICOHP_eV": -1.45, "ICOBI": 0.25}, "Br–Ga": {"length_Å": 2.474, "range_Å": [2.42, 2.53], "ICOHP_eV": -4.69, "ICOBI": 0.65}}, {"atoms": "2 Br, bonded to 1 Ga", "height_over_those_Å": 1.53, "Bader_charge_e": -0.51, "Löwdin_charge_e": -0.17, "Br–Ga": {"length_Å": 2.278, "ICOHP_eV": -6.82, "ICOBI": 0.96}}, {"atoms": "1 Br, bonded to 1 In", "height_over_those_Å": 1.77, "Bader_charge_e": -0.51, "Löwdin_charge_e": -0.25, "Br–In": {"length_Å": 2.47, "ICOHP_eV": -5.63, "ICOBI": 0.87}}, {"atoms": "1 Br, bonded to 1 Ga and 1 In", "height_over_those_Å": 1.46, "Bader_charge_e": -0.5, "Löwdin_charge_e": -0.06, "Br–In": {"length_Å": 2.838, "ICOHP_eV": -2.54, "ICOBI": 0.38}, "Br–Ga": {"length_Å": 2.326, "ICOHP_eV": -5.98, "ICOBI": 0.8}}, {"atoms": "1 Br, bonded to 3 Zn", "height_over_those_Å": 1.39, "Bader_charge_e": -0.52, "Löwdin_charge_e": -0.48, "Br–Zn": {"length_Å": 2.545, "range_Å": [2.5, 2.58], "ICOHP_eV": -1.34, "ICOBI": 0.22}}, {"atoms": "1 Br, bonded to 1 In and 1 Zn", "height_over_those_Å": 1.36, "Bader_charge_e": -0.56, "Löwdin_charge_e": -0.42, "Br–Zn": {"length_Å": 2.44, "ICOHP_eV": -1.73, "ICOBI": 0.31}, "Br–In": {"length_Å": 2.959, "ICOHP_eV": -2.23, "ICOBI": 0.34}}], "lowest_and_highest_added_atom_over_the_starting_top_Å": [-1.59, -0.06], "mean_distance_to_the_nearest_like_added_atom_Å": {"Br": 3.66}, "the_surface's_atoms": [{"atoms": "3 Ga, bonded to 1 Br of the added atoms", "rise_Å": -0.1, "Bader_charge_e": [1.95, 1.84], "change_of_Löwdin_charge_e": -0.2, "back_bonds_an_atom": {"before": 3.7, "kept": 3.0, "lost_in_the_exchange": 0.7, "new": {"O": 0.3}}, "kept_back_bonds": {"to": "O", "length_Å": [1.869, 1.865], "ICOHP_eV": [-5.94, -5.81], "ICOBI": [0.625, 0.614]}}, {"atoms": "1 Ga, bonded to 2 Br of the added atoms", "rise_Å": 0.0, "Bader_charge_e": [1.89, 1.69], "change_of_Löwdin_charge_e": -0.32, "back_bonds_an_atom": {"before": 4.0, "kept": 2.0, "lost_in_the_exchange": 2.0}, "kept_back_bonds": {"to": "O", "length_Å": [1.904, 1.837], "ICOHP_eV": [-5.27, -5.78], "ICOBI": [0.562, 0.613]}}, {"atoms": "1 In, bonded to 3 Br of the added atoms", "rise_Å": 0.36, "Bader_charge_e": [1.98, 1.73], "change_of_Löwdin_charge_e": -0.35, "back_bonds_an_atom": {"before": 6.0, "kept": 2.0, "broken": 1.0, "lost_in_the_exchange": 3.0, "new": {"O": 1.0}}, "kept_back_bonds": {"to": "O", "length_Å": [2.195, 2.172], "ICOHP_eV": [-3.41, -3.5], "ICOBI": [0.408, 0.427]}}, {"atoms": "2 Zn, bonded to 1 Br of the added atoms", "rise_Å": -0.11, "Bader_charge_e": [1.35, 1.26], "change_of_Löwdin_charge_e": -0.05, "back_bonds_an_atom": {"before": 4.5, "kept": 3.0, "lost_in_the_exchange": 1.5}, "kept_back_bonds": {"to": "O", "length_Å": [2.036, 1.952], "ICOHP_eV": [-1.57, -1.84], "ICOBI": [0.202, 0.24]}}, {"atoms": "2 Zn, bonded to 2 Br of the added atoms", "rise_Å": -0.05, "Bader_charge_e": [1.33, 1.21], "change_of_Löwdin_charge_e": -0.08, "back_bonds_an_atom": {"before": 4.0, "kept": 1.5, "broken": 1.0, "lost_in_the_exchange": 1.5, "new": {"O": 0.5}}, "kept_back_bonds": {"to": "O", "length_Å": [1.963, 1.96], "ICOHP_eV": [-1.78, -1.58], "ICOBI": [0.222, 0.212]}}], "broken_back_bonds_in_the_cell": 5}, "levels_eV": {"about": "The edges are the highest filled and lowest empty levels on the mesh, from the vacuum over the top face. The whole slab's are often states of its untreated back, so the upper half's take only levels with a third or more of their weight above about the starting slab's middle, and can jump by 1 eV or more as a level crosses that share. They are a thin slab's, which may be surface states, and aren't the bulk's ionisation energy or electron affinity.", "edges": {"r²SCAN+rVV10": {"before": {"whole_slab": [-6.23, -4.21], "upper_half": [-6.33, -4.21]}, "after": {"whole_slab": [-7.18, -5.39], "upper_half": [-7.18, -5.39]}}, "HSE06": {"before": {"whole_slab": [-6.98, -3.91], "upper_half": [-7.24, -3.91]}, "after": {"whole_slab": [-7.71, -5.1], "upper_half": [-7.71, -5.1]}}}, "rise_of_the_vacuum_level_over_the_held_atoms'_potential": {"r²SCAN+rVV10": 1.27, "RPBE": 1.23, "rev-vdW-DF2": 1.16, "HSE06": 1.27}}, "other_structures": {"others_that_r²SCAN+rVV10_relaxed_to_within_0.01_to_0.2_eV_a_cell": 2}, "structure": {"about": "Relaxed in r²SCAN+rVV10, in Cartesian Å, and without its 65 deepest atoms.", "cell": [[10.829, 0.0, 0.0], [0.318, 10.751, 0.0], [0.0, 0.0, 32.0]], "added": ["Br 0.61 4.44 13.89", "Br 9.93 7.60 13.65", "Br 7.92 2.55 13.61", "Br 0.28 0.35 13.58", "Br 6.57 9.64 13.56", "Br 6.32 5.88 13.10", "Br 3.81 3.08 12.92", "Br 3.06 8.62 12.37"], "others": ["Zn 9.06 0.73 12.32", "Ga 8.30 6.56 12.20", "In 1.10 2.79 12.12", "Zn 0.66 7.92 11.81", "Ga 7.23 9.36 11.39", "O 9.91 2.25 11.36", "O 9.12 5.14 11.33", "Ga 8.39 3.39 11.27", "Zn 1.75 10.37 11.00", "O 7.82 0.13 10.92", "O 8.21 7.83 10.90", "O 6.62 3.03 10.81", "Ga 4.77 3.18 10.80", "O 10.89 9.45 10.79", "O 1.67 1.45 10.65", "O 1.00 6.65 10.46", "Ga 10.60 5.36 10.25", "O 1.00 4.01 10.20", "Zn 4.16 8.77 10.13", "O 6.04 8.85 10.06", "O 4.51 1.63 9.84", "O 4.23 4.53 9.68", "In 6.68 1.31 9.57", "In 10.73 2.08 9.40"]}, "beyond_DFT": {"method": "The RPA is exact exchange and the random-phase approximation's correlation on PBEsol's orbitals, in our DFT code, as single points without spin on the r²SCAN+rVV10 structures, and rSE adds renormalised single excitations. The slabs have one shifted k-point, or 2×2 where that needed a large correction, and 10 Å or more of vacuum, and the response a cutoff of 200 eV, with our DFT code's own corrections for the mesh and that cutoff. A 2×2 mesh moved three such energies by at most 2%, and six with large corrections by 1 to 22% (about 0.02 eV at most). 400 eV moved three on Si(100) by about 1%. These values haven't been checked against measurements.", "k_mesh": "1×1", "reaction": "OH(surface) + HBr(g) → Br(surface) + H₂O(g)", "mean_from_the_starting_surface_eV": {"RPA": -0.5, "RPA+rSE": -0.44}}, "run_times": ["r²SCAN+rVV10 relaxation of the starting surface in our DFT code, with other functionals' single points, 2 runs (105 atoms): 732 to 1,729 s each on 16 vCPUs (AMD EPYC, Intel Xeon).", "r²SCAN+rVV10 relaxations of a gas in our DFT code, with other functionals' single points, 8 runs (2 to 4 atoms): 29 to 800 s each on 8 vCPUs (AMD EPYC, Intel Xeon).", "r²SCAN+rVV10 relaxations with the treatment undone, in our DFT code (105 atoms): 537 s on 16 vCPUs (Intel Xeon).", "HSE06 single points in our DFT code, from r²SCAN+rVV10's states, 2 runs (97 to 105 atoms): 1,409 to 4,609 s each on 32 vCPUs (AMD EPYC 9755).", "basin hopping on the learned potentials PET-MAD-XS and PET-MAD-S (1.6), 2 runs (97 atoms): 1,706 to 2,329 s each on 16 vCPUs (AMD EPYC).", "random changes to structures, with no calculation: 7 s on 4 vCPUs (AMD EPYC).", "relaxations with a learned potential, and not DFT, 2 runs (97 atoms): 2 to 27 s each on one shared H100.", "r²SCAN+rVV10 relaxations of a coverage's candidates in our DFT code, with other functionals' single points (97 atoms): 2,713 s on 16 vCPUs (AMD EPYC).", "r²SCAN+rVV10 relaxations of the surfaces that products leave behind, in our DFT code, with other functionals' single points (93 atoms): 1,076 s on 16 vCPUs (AMD EPYC).", "the RPA on PBEsol's orbitals, in our DFT code, 3 runs (3 to 105 atoms): 14 to 48 s each on one H100.", "the RPA on PBEsol's orbitals, in our DFT code (2 atoms): 13 s on one H200."]}